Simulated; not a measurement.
{"property": "capture of carriers at a defect's level", "host": "hexagonal La₂O₃", "formula": "La2O3", "space_group": "P-3m1", "defect": "N on a site of O", "symbol": "N_O", "level": "(+7/+6)", "method": "Every value is calculated by DFT, and not measured, in our plane-wave PAW DFT code. Each is under its method's name: the screened hybrid HSE06; DD-r²SCAN, which is r²SCAN with a share of 1/ε∞ = 0.225 of unscreened exact exchange; the middle-range hybrid HISS; or plain r²SCAN, whose gap is too narrow. The cell has 120 sites, on r²SCAN's lattice, with one mean-value k-point and smooth cutoffs centred on 510 eV (HSE06 and HISS) and 540 eV (DD-r²SCAN and r²SCAN). Each charge's start came from a search of many sites, shapes and spins in r²SCAN and HSE06, on an earlier build. HSE06 relaxed those starts. To find two states that a downhill path joins, one charge's structure is then given the other charge and relaxed. Each method relaxed both states at those spins, and followed each along the line through the minima, with closed shells kept unpolarised. Lower electronic states were searched for at both minima's structures, and not at the other points. The points take a looser SCF tolerance than the default, which moved a test's energy by under 0.2 meV. Where the carrier leaves its orbital on the defect, the difference of the two curves is extended as a straight line. Levels have Kumagai and Oba's correction (Phys. Rev. B 89, 195205), and count from that method's own band edges. The ions beyond the cell are added, as a second vibration that a point charge displaces, to the relaxation energies, Huang–Rhys factors, light, barriers and cross-sections. Cross-sections follow Alkauskas, Yan and Van de Walle (Phys. Rev. B 90, 075202), on each method's anharmonic curves. All take HSE06's electron–phonon coupling with the bands within 26 meV of the edge, uncorrected for the cell's charge, and a point charge's Sommerfeld factor at HSE06's harmonic mean mass. That analysis is by our own code. There is no spin–orbit coupling, dispersion term, vibrational entropy or narrowing of the gap by vibrations.", "lab_check": {"result": "This kind missed most of the marks that were set before it was compared with measurements. Only its levels passed. The figures are HSE06's, mostly for Si, Ge and GaN, and no gate oxide or silicon nitride was checked.", "levels": "Passed in HSE06 and DD-r²SCAN, and missed in the other two. 55 of 57 were found, and missed by 0.13 eV on average (10% of the gap), and by up to 0.67. DD-r²SCAN's missed by 0.13, HISS's by 0.18 and r²SCAN's by 0.28. Differences within a host missed by 0.14 eV, which is 90% of their mean size, though those over 0.2 eV had the right sign in 93% of pairs. The only three in oxides (Ga₂O₃ and ZnO) were all about 0.4 eV too shallow (34 to 71% of their depth). HSE06's gaps of GaN and AlN are 8% too narrow, and the other hybrids' 5 to 16% too wide. Oxides' gaps may be further off.", "relaxation_energies": "Missed. 20 were too large by 0.17 eV on average (53% of the measured mean), as an offset and not a factor, and the other hybrids' were larger still. In GaN about 0.07 eV of that comes from how the measured ones are defined. Changes within a host were good to 28%, and those over 0.1 eV had the right sign in 96% of pairs. Ten phonon energies were 37% too low, largely as they leave out the ions beyond the cell.", "light": "Missed. All 16 energies were too low, by 0.45 eV on average (17%; DD-r²SCAN's missed by 12% and HISS's by 11%) and by up to 1.3 in ZnO, though changes over 0.2 eV within a host all had the right sign. Ten widths in GaN were within 11% on average, but their order was unreliable.", "cross_sections": "Missed badly. 30 of 44 got a value. The 16 that release under three times their relaxation energy were off by a median factor of 10, and by up to 10⁵. The other 14 were off by a median factor of about 6,000, and by up to 10¹⁰ or more, nearly all too low, as were all 7 at attractive centres.", "barriers": "Missed. The cross-sections' own had a value for only 11, which missed by 0.02 eV on average, or as much as their size. Of the 16 classical barriers on the curves, 8 were under 0.1 eV, and the rest were 0.12 to 2.3 eV. So a high barrier or a small cross-section here doesn't show that the real capture is slow."}, "known_error": "A random sample, of 69 levels of 25 defects, was repeated in HSE06 in a cell about twice as large, at one k-point. In gaps over 2 eV the levels moved by 0.3% of the gap on average, the relaxation energies by 1.5% of their mean and the barriers by 5% of theirs. In narrower gaps those were 1.3%, 7% and 27%, the last mostly in a few cases. Cross-sections typically moved under twofold, but at worst by over 10⁵ (in Ge). By the later, fuller set of those repeats, about one in nine distances between the minima, and one in seven Huang–Rhys factors, moved by 10% or more. Searching 26 crossings in all coordinates changed their barriers by about 20% of their mean, and lowered 5 by over 0.1 eV. In a small cell, VASP's HSE06 repeated 172 sums of the two relaxation energies to 0.3% of their mean in the wider gaps, and to 0.5% in the narrower. In one more it ended in another electronic state, and was 55% higher. A barrier that rests on an extended curve is rough. Searching 61 defects again, with three times the random moves, found a lower state at 7 of their 183 stable charges (4%).", "definitions": "Q is the mass-weighted distance along the straight line from the higher charge's minimum (x = 0) to the lower's (x = 1). A charge's relaxation energy is its energy at the other's structure above its own minimum. Its phonon energy is from the cell's curvature along Q about that minimum, and its Huang–Rhys factor counts the phonons in its relaxation. A barrier on the curves is the least classical energy at which the two states meet, with the carrier at its band's edge. Tunnelling or a crossing off the line can make a real activation energy far lower, and a repulsive centre's field adds to it. Marcus's is (released − λ)²/4λ, for the mean relaxation energy λ, where the two are within twofold. A capture is inverted if it releases more than the final charge's relaxation energy. Light's energies are vertical ones, between the level and that band's edge. They're given where they lie in the gap and both charges keep the carrier on the defect, and don't show that it glows. A width is at half height, for a Gaussian. It takes one vibration along the line for all those in the cell, and so is narrower than they would give wherever soft and stiff ones both take part. A cross-section is for direct capture by many phonons alone, into one final structure, and is the coefficient over √(3kT/m), with the density-of-states mass. It leaves out capture through excited or hydrogen-like states, other vibrations, Auger capture and light, so a real one can be far larger. The carrier is taken to be in its band, though many oxides trap holes by themselves. A host's atom between the sites, with an empty site beside it, has sometimes just swung aside by about 1 Å, with its bonds whole. A small v is a vacancy.", "notes_with_values_in_HSE06_unless_they_name_another_method": ["In this host HSE06 traps a hole with no defect, about 0.29 eV from its band's edge. So a defect binds one only by as much as its level is deeper than that.", "Some of these results are doubtful; see the notes after them."], "band_gap_eV": {"HSE06": 5.24, "DD-r²SCAN": 6.03, "HISS": 5.89, "r²SCAN": 4.23}, "level_above_valence_band_eV": {"HSE06": -0.05, "DD-r²SCAN": 0.38, "HISS": 0.39, "r²SCAN": -0.68}, "distance_between_the_minima_u½Å": {"HSE06": 3.33, "DD-r²SCAN": 3.26, "HISS": 3.3, "r²SCAN": 3.0}, "longest_move_of_an_atom_Å": {"HSE06": 0.19, "DD-r²SCAN": 0.19, "HISS": 0.18, "r²SCAN": 0.2}, "part_of_each_relaxation_energy_from_ions_beyond_the_cell_eV": 0.31, "states": [{"charge": 7, "net_spin_μB": 0, "structure_in_HSE06": "One O lies between the sites, with 1 N at 1.24 Å, 3 O at 2.15 to 2.72 Å and 3 La at 2.72 to 2.76 Å. One N lies between the sites, with 3 O at 1.23 to 1.26 Å and 3 La at 2.55 to 3.03 Å. A 4-fold site of O is empty, 2.28 Å from the O and 2.64 Å from the N. A 4-fold site of O is empty, 1.00 Å from the O and 2.10 Å from the N. The two empty sites are 2.89 Å apart. Those two atoms are 1.24 Å apart. Of the host's other atoms, these have drawn together: O–La from 2.73 to 2.27 Å, La–La from 3.78 to 3.12 Å, La–O from 2.73 to 2.26 Å and La–O from 3.68 to 2.49 Å. Of the host's other atoms, these have drawn apart: La–O from 2.37 to 3.37 Å and O–La from 2.45 to 3.19 Å.", "relaxation_is_a_rough_one_from_an_extended_curve_in": "r²SCAN", "relaxation_energy_eV": {"HSE06": 1.36, "DD-r²SCAN": 1.42, "HISS": 1.63, "r²SCAN": 1.02}, "phonon_energy_meV": {"HSE06": 32, "DD-r²SCAN": 33, "HISS": 34, "r²SCAN": 28}, "Huang_Rhys_factor": {"HSE06": 38.0, "DD-r²SCAN": 38.0, "HISS": 43.0, "r²SCAN": 30.0}}, {"charge": 6, "net_spin_μB": 1, "structure_in_HSE06": "One N lies between the sites, with 3 O at 1.32 to 1.35 Å and 3 La at 2.57 to 2.89 Å. A 4-fold site of O is empty, 2.63 Å from the N. Of the host's other atoms, these have drawn together: La–La from 3.78 to 3.17 Å and La–O from 3.68 to 2.59 Å. Of the host's other atoms, these have drawn apart: La–O from 2.37 to 3.36 Å and La–O from 2.37 to 3.24 Å.", "relaxation_energy_eV": {"HSE06": 1.63, "DD-r²SCAN": 1.68, "HISS": 1.72, "r²SCAN": 1.4}, "phonon_energy_meV": {"HSE06": 35, "DD-r²SCAN": 36, "HISS": 36, "r²SCAN": 34}, "Huang_Rhys_factor": {"HSE06": 43.0, "DD-r²SCAN": 43.0, "HISS": 44.0, "r²SCAN": 37.0}}], "electron_capture": {"reaction": "N_O(+7) + e⁻ → N_O(+6)", "centre": "attractive", "energy_released_eV": {"HSE06": 5.29, "DD-r²SCAN": 5.65, "HISS": 5.5, "r²SCAN": 4.9}, "barrier_on_the_curves_eV": {"HSE06": "not found, as the level stops moving", "DD-r²SCAN": "not found, as the level stops moving", "HISS": "not found, as the level stops moving", "r²SCAN": "not found, as the level stops moving"}, "Marcus's_barrier_eV": {"HSE06": 2.4, "DD-r²SCAN": "over 2.5", "HISS": 2.18, "r²SCAN": "over 2.5"}, "emitted_light_eV": {"HSE06": 3.66, "DD-r²SCAN": 3.97, "HISS": 3.78, "r²SCAN": 3.5}, "its_width_at_0_K_eV": {"HSE06": 0.51, "DD-r²SCAN": 0.52, "HISS": 0.53, "r²SCAN": 0.51}, "no_cross_section": "The curves give none."}, "hole_capture": {"reaction": "N_O(+6) + h⁺ → N_O(+7)", "centre": "repulsive", "energy_released_eV": {"HSE06": -0.05, "DD-r²SCAN": 0.38, "HISS": 0.39, "r²SCAN": -0.68}, "Marcus's_barrier_eV": {"HSE06": 0.4, "DD-r²SCAN": 0.22, "HISS": 0.25, "r²SCAN": 0.74}, "absorbed_light_that_frees_the_carrier_eV": {"HSE06": 1.58, "DD-r²SCAN": 2.06, "HISS": 2.11, "r²SCAN": 0.72}, "no_cross_section": "No usable electron–phonon coupling was obtained."}, "agreement_between_methods": {"the_level_lies": {"outside the gap": "HSE06 and r²SCAN", "in the gap's lower half": "DD-r²SCAN and HISS"}, "the_electron's_capture_is": {"inverted": "HSE06, DD-r²SCAN, HISS and r²SCAN"}, "the_hole's_capture_is": {"not inverted": "HSE06, DD-r²SCAN, HISS and r²SCAN"}, "range_of_λ_among_the_hybrids_as_percent_of_its_mean": 12}, "atoms_in_HSE06": {"orbital_that_takes_the_carrier": "By Löwdin's projections at x = 0.5 and one k-point, which can make like atoms differ, it has 34% on N1 (mostly p), 17% on O2 (mostly p), 17% on O1 (mostly p) and 14% on O3 (mostly p), and 2% on the half of the atoms that is furthest from the defect.", "bonds_and_near_distances_that_change_most_Å_from_+7_to_+6": ["La2–O2 2.818 → 2.596", "O1–La2 2.762 → 2.574", "O9–La8 3.193 → 3.037", "N1–La7 2.983 → 2.844", "La4–N1 3.025 → 2.892", "La1–O1 3.493 → 3.363"], "columns": "atom | place at x = 0, in Å from the defect's middle | move to x = 1, in Å | moments at x = 0 and 1, in μB | Bader charges likewise", "nearest_atoms": ["N1 | 0.92 0.37 0.71 | 0.08 -0.05 -0.08 | 0.00 0.39 | 0.88 0.61", "O1 | 0.13 -0.41 0.18 | -0.16 0.04 0.03 | 0.00 0.17 | -0.60 -0.75", "O2 | 1.20 1.46 0.19 | -0.14 0.12 0.05 | 0.00 0.18 | -0.59 -0.75", "O3 | 1.29 0.15 1.90 | -0.03 0.01 0.04 | 0.00 0.15 | -0.64 -0.79", "La1 | -2.60 -2.33 1.19 | 0.01 0.02 0.00 | 0.00 0.00 | 2.15 2.15", "La2 | -1.11 1.45 1.81 | 0.08 -0.03 -0.03 | 0.00 0.02 | 2.02 2.07", "La3 | -2.65 2.35 -2.11 | 0.02 -0.01 0.02 | 0.00 0.00 | 2.15 2.15", "O4 | -2.30 -2.19 -1.18 | -0.03 -0.01 0.00 | 0.00 0.00 | -1.39 -1.39", "La4 | 1.58 -2.55 1.13 | -0.01 0.08 -0.03 | 0.00 0.01 | 2.13 2.14", "La5 | -0.47 -1.30 -2.32 | 0.01 0.04 0.08 | 0.00 0.00 | 2.13 2.14", "La6 | 1.64 2.38 -2.35 | -0.03 -0.03 0.09 | 0.00 0.00 | 2.13 2.14", "O5 | -0.48 -3.00 2.41 | -0.01 -0.06 0.02 | 0.00 0.00 | -1.45 -1.45", "O6 | 1.41 -2.33 -1.27 | 0.04 0.01 -0.01 | 0.00 0.00 | -1.38 -1.39", "O7 | -2.48 2.26 0.32 | -0.01 0.01 0.03 | 0.00 0.00 | -1.38 -1.38", "O8 | 3.35 -1.07 0.50 | 0.08 -0.05 -0.03 | 0.00 0.03 | -1.38 -1.37", "La7 | 3.76 1.20 1.11 | -0.08 -0.04 -0.02 | 0.00 0.01 | 2.12 2.14", "O9 | -0.55 1.12 4.21 | -0.01 0.01 0.10 | 0.00 0.01 | -1.40 -1.40", "La8 | -0.56 1.07 7.41 | 0.00 0.00 -0.06 | 0.00 0.00 | 2.17 2.17"]}, "curves_in_HSE06": {"columns": "x | Q in u½Å | the cell's energy in eV above its own minimum, of N_O(+7) | of N_O(+6). Brackets mark a point that the curve leaves out, as one charge's electrons are changing their state there or before it, and a dash one that wasn't obtained.", "points": ["-1.36 | -4.52 | 2.591 | 4.534", "-0.99 | -3.30 | 1.396 | 3.512", "-0.65 | -2.16 | 0.600 | 2.719", "-0.32 | -1.08 | 0.149 | 2.016", "0.00 | 0.00 | 0.000 | 1.318", "0.25 | 0.83 | 0.085 | 0.808", "0.50 | 1.67 | 0.324 | 0.383", "0.75 | 2.50 | 0.674 | 0.100", "1.00 | 3.33 | (1.056) | 0.000", "1.30 | 4.33 | (1.463) | 0.146", "1.61 | 5.35 | (1.811) | 0.584", "1.96 | 6.54 | (2.173) | 1.254", "2.83 | 9.43 | – | 3.075"]}, "host_crystal": {"primitive_cell_Å": ["3.9352 0.0000 0.0000", "-1.9676 3.4080 0.0000", "0.0000 0.0000 6.1270"], "supercell_matrix": [[2, 4, 0], [2, -2, 0], [-1, -2, -2]], "nearest_image_Å": 13.6, "means_over_directions_in_r²SCAN": {"optical_permittivity": 4.45, "static_permittivity": 26.2, "mean_longitudinal_optical_phonon_meV": 64}, "masses_of_one_band_and_valley_in_HSE06": {"electron": {"density_of_states": 1.0, "harmonic_mean": 1.0}, "hole": {"density_of_states": 2.3, "harmonic_mean": 1.9}}}, "notes_on_the_results": {"notes_with_values_in_HSE06_unless_they_name_another_method": ["This N_O(+7) lies 0.92 eV above the lowest that was found at that charge, and so is metastable. The level between the two charges' lowest states is at 0.87 eV from the valence band's edge.", "In N_O(+7), N has left its site.", "At the other charge's structure N_O(+7) has a lower electronic state than the one whose values are given: by 0.29 eV in HSE06 (net spin 0 μB), 0.45 eV in DD-r²SCAN (net spin 0 μB) and 0.60 eV in HISS (net spin 0 μB).", "In N_O(+6), N has left its site.", "N_O(+6) is never the lowest charge (a negative U), by at least 0.28 eV: +7 and +5 are equal at 0.59 eV from the valence band's edge.", "In HSE06, DD-r²SCAN, HISS and r²SCAN the charge correction of N_O(+7) is large or fits poorly, so the level is less sure.", "In HSE06, DD-r²SCAN, HISS and r²SCAN the charge correction of N_O(+6) is large or fits poorly, so the level is less sure.", "In HSE06 and r²SCAN the level lies outside the gap, so one of the two charges would give up its carrier to a band.", "In HSE06, DD-r²SCAN, HISS and r²SCAN the level stops moving along the line before it reaches the conduction band. An excited state, which an extended curve may follow, or other motions could still take it there, so this doesn't show that electrons are captured slowly.", "In HSE06 the curves leave out one or more points at or between the minima, from where the energy or slope breaks from their trend, so barriers beyond that are less sure.", "With no defect, this host traps two holes in HSE06 as an O–O bond, and this level is little deeper than that, if at all. "]}, "run_times": ["HSE06 relaxation and search for lower electronic states in our DFT code, 4 runs (120 atoms): 22 to 40 s each on one H100.", "HSE06 in our DFT code: both charges' relaxations, the points of both curves, and the searches for lower electronic states (120 atoms): 217 s on one H100.", "HSE06 relaxation of the perfect supercell, and band edges in the primitive cell, in our DFT code (120 atoms): 19 s on one H200.", "HSE06 electron–phonon couplings with the band edges in our DFT code (120 atoms): 86 s on one H100.", "DD-r²SCAN in our DFT code: both charges' relaxations, the points of both curves, and the searches for lower electronic states (120 atoms): 297 s on one H100.", "DD-r²SCAN relaxation of the perfect supercell, and band edges in the primitive cell, in our DFT code (120 atoms): 19 s on one H200.", "HISS in our DFT code: both charges' relaxations, the points of both curves, and the searches for lower electronic states (120 atoms): 307 s on one H100.", "HISS relaxation of the perfect supercell, and band edges in the primitive cell, in our DFT code (120 atoms): 31 s on one H200.", "r²SCAN in our DFT code: both charges' relaxations, the points of both curves, and the searches for lower electronic states (120 atoms): 1,090 s on 32 vCPUs (AMD EPYC 9755).", "r²SCAN relaxation of the perfect supercell, and band edges in the primitive cell, in our DFT code (120 atoms): 18 s on 32 vCPUs (AMD EPYC)."]}